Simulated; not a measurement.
{"material": "amorphous Nb₂₁Bi₆Te₇₃ oxide", "family": "optical oxide films and glasses", "design": {"base": "Te", "second": "Bi", "second_percent": 6, "third": "Nb", "third_percent": 21, "fourth": null, "fourth_percent": 0}, "nominal_atomic_percent": {"Bi": 1.95, "Nb": 6.83, "O": 67.48, "Te": 23.74}, "method": "One cell of this glass, which learned potentials quenched from the melt and DFT then relaxed. One cell's values scatter about the glass's. Springs kept the hot anions from pairing. So fast a quench leaves more disorder than a real glass has, and the composition may really crystallise or unmix. VASP then calculated the cells in r²SCAN+rVV10 at one k-point, without spin. A cell counts as relaxed if no force is over 0.15 eV/Å. A learned potential proposes how the ions follow a strain or a field, and directions in which it slides are pinned. That can leave one cell's modulus a fifth too high. The moduli are Voigt's averages, an upper bound. Neighbours are counted within 1.32 times the cation's usual distance to its three nearest anions, and their means are over the cations. The mean bond length averages each kind of bond's median. The formation energy is from the elements' crystals and molecules, whose runs had their own cutoff and k-meshes, with no correction. The electrons' responses are plain r²SCAN's. The spectrum is of independent electrons on a finer mesh, with the empty bands raised by HSE06's shift. Tauc's line is fitted where α is 30,000 to 200,000 per cm, and no gap is given where it ends well below the cells' lowest transitions. The index is at 633 nm, from ε∞ in a finite field, with that spectrum's dispersion.", "check_against_measurements": {"summary": "Against measurements on dense films and bulk glasses of oxides and oxynitrides, this method's mean error, and its root-mean-square error in a change, were: density 1% low and 5% (45 cases); Young's modulus 18% low and 21% (29 cases); index 1% high and 3% (34 cases); dielectric constant κ 3% low and 37% (76 cases); Tauc gap 13% low and 23% (31 cases, and 1 with no value). Over amorphous materials of all sorts, they were 1% high and 2% for 50 bond lengths, and 1% high and 13% for 53 coordination numbers. No formation energy or thermal conductivity was compared.", "properties": {"density": {"bar": "met", "least_change_taken_as_resolved": "12%"}, "Young's modulus": {"bar": "missed, with an error in a change of 21% (23% among films), against a bar of 11% and 64% for predicting no change", "least_change_taken_as_resolved": "26%"}, "refractive index": {"bar": "missed, with an error in a change of 4.1% among films, against a bar of 3.5% and 19% for predicting no change", "least_change_taken_as_resolved": "7%"}, "dielectric constant κ": {"bar": "missed, with an error in a change of 37% (45% among films), against a bar of 15% and 90% for predicting no change", "least_change_taken_as_resolved": "57%"}, "Tauc gap": {"bar": "missed, with an error in a change of 23%, against a bar of 9% and 39% for predicting no change", "least_change_taken_as_resolved": "26%"}, "mean bond length": {"bar": "missed, with an error in a change of 2.7% among films, against a bar of 2% and 22% for predicting no change", "least_change_taken_as_resolved": "4%"}, "mean coordination number": {"bar": "missed, with an error in a change of 13% (15% among films), against a bar of 10% and 69% for predicting no change", "least_change_taken_as_resolved": "17%"}}}, "atoms_in_the_cell": {"Bi": 1, "Nb": 7, "O": 67, "Te": 24}, "density_g_per_cm3": 5.381, "youngs_modulus_gpa": 55.79, "mean_coordination": 4.5, "mean_bond_length_angstrom": 1.996, "formation_energy_ev_per_atom": -1.543, "static_dielectric_constant": 27.72, "refractive_index": 2.211, "tauc_gap_ev": 3.52, "bulk_modulus_gpa": 36.984, "shear_modulus_gpa": 22.341, "electronic_dielectric_constant": 4.596, "hse06_gap_between_levels_at_gamma_ev": 3.59, "failures": [], "structure_from_the_learned_potential": {"cubic_cell_side_angstrom": 11.454, "positions_angstrom": {"Bi": [[11.197, 8.158, 5.725]], "Nb": [[3.535, 9.525, 6.114], [4.927, 1.617, 9.548], [0.18, 4.497, 5.727], [6.074, 7.116, 7.801], [2.449, 6.621, 7.16], [3.935, 5.142, 9.991], [2.176, 2.603, 3.186]], "O": [[6.295, 1.621, 2.841], [3.545, 8.605, 4.292], [5.117, 6.461, 9.419], [7.167, 7.862, 6.241], [3.344, 2.415, 5.008], [5.404, 10.068, 5.747], [4.207, 1.55, 7.947], [0.706, 1.557, 2.249], [2.24, 7.654, 9.088], [2.773, 5.684, 5.538], [8.144, 4.523, 8.855], [0.46, 7.818, 3.076], [7.315, 1.074, 0.611], [6.29, 5.559, 6.746], [3.776, 4.158, 3.292], [1.895, 8.459, 6.415], [0.636, 6.235, 6.899], [6.772, 5.772, 2.073], [9.509, 10.106, 5.658], [2.131, 5.357, 10.901], [10.42, 4.64, 10.432], [8.981, 5.572, 6.373], [1.179, 1.323, 4.66], [6.82, 1.636, 9.38], [2.961, 5.193, 8.316], [2.758, 10.644, 0.843], [10.66, 4.482, 7.69], [4.95, 11.136, 10.095], [7.467, 0.116, 4.635], [3.397, 10.159, 8.022], [3.537, 1.235, 2.604], [9.919, 2.374, 8.702], [11.329, 2.546, 11.253], [8.087, 3.338, 2.048], [10.244, 3.334, 5.467], [9.06, 10.015, 2.884], [7.643, 7.207, 8.819], [9.397, 8.56, 10.328], [4.814, 3.569, 9.744], [4.453, 5.361, 0.419], [2.982, 11.123, 5.526], [5.065, 6.335, 4.293], [10.098, 10.978, 8.961], [7.9, 10.681, 10.208], [5.875, 9.046, 8.573], [8.066, 5.867, 11.252], [0.084, 10.179, 1.524], [0.782, 9.766, 10.153], [0.425, 5.452, 1.547], [9.052, 7.651, 4.437], [10.27, 7.725, 1.03], [5.317, 10.443, 3.109], [2.275, 3.529, 1.447], [9.886, 0.626, 0.799], [1.419, 3.342, 6.682], [1.147, 3.843, 4.075], [11.201, 5.927, 4.497], [3.872, 1.656, 11.276], [7.545, 8.305, 1.295], [10.52, 8.541, 7.925], [6.331, 4.0, 4.124], [0.491, 10.088, 4.577], [4.245, 7.614, 7.024], [11.254, 0.543, 6.662], [1.81, 8.018, 0.519], [4.781, 7.837, 1.777], [0.975, 0.954, 9.209]], "Te": [[6.153, 3.841, 2.276], [5.55, 0.207, 4.551], [8.395, 1.02, 10.4], [0.495, 10.84, 8.372], [4.271, 0.281, 1.127], [9.132, 5.964, 9.664], [0.332, 0.814, 0.532], [8.156, 1.415, 2.323], [5.226, 8.19, 3.561], [1.572, 9.223, 2.094], [8.994, 3.619, 7.307], [9.218, 9.278, 0.858], [2.459, 5.412, 1.354], [2.219, 1.607, 6.329], [4.418, 4.663, 5.028], [7.663, 6.277, 5.24], [6.443, 6.868, 0.54], [10.658, 6.403, 2.613], [8.136, 9.532, 4.48], [0.803, 7.876, 10.274], [4.315, 9.46, 9.51], [8.925, 9.405, 8.676], [11.445, 3.316, 9.477], [10.949, 0.185, 4.825]]}}, "structure_relaxed_by_dft": {"cubic_cell_side_angstrom": 11.551, "positions_angstrom": {"Bi": [[11.293, 8.253, 5.816]], "Nb": [[3.544, 9.588, 6.149], [4.937, 1.583, 9.657], [0.237, 4.559, 5.827], [6.185, 7.238, 7.815], [2.512, 6.674, 7.249], [4.092, 5.19, 10.092], [2.138, 2.581, 3.27]], "O": [[6.305, 1.61, 2.902], [3.582, 8.671, 4.323], [5.293, 6.467, 9.36], [7.314, 7.95, 6.218], [3.329, 2.382, 5.057], [5.429, 10.103, 5.77], [4.213, 1.571, 8.052], [0.632, 1.584, 2.314], [2.21, 7.702, 9.167], [2.812, 5.686, 5.634], [8.221, 4.613, 8.846], [0.482, 7.893, 3.102], [7.361, 1.104, 0.637], [6.344, 5.697, 6.668], [3.722, 4.125, 3.337], [1.927, 8.497, 6.475], [0.698, 6.253, 6.987], [6.872, 5.904, 2.033], [9.566, 10.119, 5.664], [2.347, 5.329, 11.079], [10.413, 4.657, 10.533], [9.055, 5.608, 6.36], [1.15, 1.295, 4.762], [6.835, 1.616, 9.537], [3.09, 5.297, 8.433], [2.82, 10.652, 0.832], [10.747, 4.567, 7.763], [4.968, 11.183, 10.148], [7.532, 0.023, 4.621], [3.449, 10.221, 8.074], [3.459, 1.183, 2.588], [9.991, 2.445, 8.783], [11.352, 2.575, 11.376], [8.086, 3.394, 2.06], [10.379, 3.386, 5.597], [9.25, 10.09, 2.903], [7.794, 7.32, 8.772], [9.475, 8.637, 10.414], [4.818, 3.544, 9.911], [4.894, 5.61, 0.284], [3.01, 11.212, 5.615], [4.963, 6.341, 4.165], [10.191, 11.08, 9.102], [7.968, 10.784, 10.327], [5.932, 9.13, 8.594], [7.977, 5.883, 11.245], [0.154, 10.273, 1.565], [0.836, 9.88, 10.207], [0.446, 5.549, 1.573], [9.217, 7.701, 4.425], [10.348, 7.79, 1.093], [5.36, 10.475, 3.142], [2.205, 3.523, 1.5], [9.967, 0.617, 0.797], [1.47, 3.362, 6.743], [1.129, 3.839, 4.141], [11.356, 5.969, 4.553], [3.855, 1.589, 11.373], [7.667, 8.385, 1.407], [10.647, 8.69, 8.012], [6.369, 4.119, 4.073], [0.503, 10.17, 4.783], [4.287, 7.689, 7.077], [11.223, 0.547, 6.755], [1.785, 8.084, 0.478], [4.853, 7.924, 1.791], [0.916, 1.034, 9.285]], "Te": [[6.227, 4.046, 2.225], [5.627, 0.129, 4.583], [8.434, 1.012, 10.535], [0.458, 11.016, 8.45], [4.273, 0.265, 1.157], [9.157, 6.006, 9.759], [0.288, 0.858, 0.587], [8.114, 1.477, 2.371], [5.253, 8.237, 3.591], [1.644, 9.298, 2.028], [9.117, 3.672, 7.343], [9.28, 9.33, 0.93], [2.354, 5.386, 1.437], [2.235, 1.608, 6.398], [4.438, 4.707, 5.013], [7.74, 6.334, 5.26], [6.424, 7.006, 0.493], [10.764, 6.526, 2.72], [8.258, 9.538, 4.427], [0.771, 8.012, 10.321], [4.372, 9.521, 9.538], [9.03, 9.499, 8.79], [11.483, 3.353, 9.619], [11.019, 0.153, 4.922]]}}, "run_times": ["melt and quench on the learned potential PET-MAD-S 1.6 (with VASP's single points, to correct its pressure), 6 runs (98 to 102 atoms): 4,016 to 4,858 s each on 4 vCPUs (Intel Xeon).", "r²SCAN+rVV10 relaxation in VASP, 6 runs (98 to 102 atoms): 538 to 2,658 s each on 16 vCPUs (AMD EPYC).", "r²SCAN response to a field in VASP, 4 runs (98 to 102 atoms): 2,213 to 3,936 s each on 16 vCPUs (AMD EPYC).", "r²SCAN+rVV10 force constants in VASP, 4 runs (98 to 102 atoms): 483 to 902 s each on 16 vCPUs (AMD EPYC).", "r²SCAN+rVV10 elastic constants in VASP, 6 runs (98 to 102 atoms): 678 to 3,002 s each on 16 vCPUs (AMD EPYC).", "HSE06 levels in VASP, 4 runs (98 to 102 atoms): 234 to 333 s each on 16 vCPUs (AMD EPYC).", "r²SCAN optical spectrum in VASP, 4 runs (98 to 102 atoms): 842 to 1,500 s each on 16 vCPUs (AMD EPYC).", "r²SCAN response to a field in VASP (again, by damped steps, as the Born charges had missed their sum rule) (102 atoms): 6,031 s on 16 vCPUs (AMD EPYC)."]}